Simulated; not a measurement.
{"formula": "Sr(OH)Cl", "space_group": "P6_3mc", "property": "dielectric response", "method": {"name": "r²SCAN perturbation theory, at 0 K", "program": "dft"}, "notes": ["Harmonic stretches of bonds to H lie several per cent above the real ones.", "Any group that turns in the real crystal, and would add to the static permittivity, is held here in one orientation.", "The indices and the reflectance, at normal incidence, hold well below the gap and above the vibrations, and the polarisability is by Clausius and Mossotti's relation. A single permittivity is a mean over directions, and the single index and the reflectance follow from the mean electronic permittivity. The principal indices are listed lowest first, and the birefringence is their spread.", "Tensors have x along a and y in the plane of a and b, and a Born tensor is that of the atom at its site's listed position, with a row for each direction of the field.", "The listed frequencies are harmonic, at Γ and transverse, with each degenerate set given once. Stability away from Γ wasn't calculated.", "The static permittivity is for a cell that keeps its shape, so it leaves out any part from a piezoelectric strain.", "The remaining notes are on the crystal's structure and ground state.", "The gap in r²SCAN is typically 20 to 30% too narrow, by our tests."], "values": {"static_permittivity": 6.31, "electronic_permittivity": 2.63, "ionic_permittivity": 3.67, "refractive_index": 1.62, "principal_refractive_indices": [1.611, 1.629, 1.629], "birefringence": 0.019, "reflectance_below_the_gap": 0.056, "electronic_polarisability_Å3_per_formula_unit": 6.25, "static_permittivity_tensor": [[6.7, 0, 0], [0, 6.7, 0], [0, 0, 5.52]], "electronic_permittivity_tensor": [[2.65, 0, 0], [0, 2.65, 0], [0, 0, 2.59]], "born_charges_e": [{"site": "Sr", "mean": 2.35, "tensor": [[2.4, 0, 0], [0, 2.4, 0], [0, 0, 2.23]]}, {"site": "O", "mean": -1.53, "tensor": [[-1.7, 0, 0], [0, -1.7, 0], [0, 0, -1.19]]}, {"site": "H", "mean": 0.34, "tensor": [[0.39, 0, 0], [0, 0.39, 0], [0, 0, 0.25]]}, {"site": "Cl", "mean": -1.16, "tensor": [[-1.09, 0, 0], [0, -1.09, 0], [0, 0, -1.29]]}], "infrared_active_frequencies_cm-1": [129, 176, 278, 294, 617, 3765], "permittivity_that_each_adds": [1.63, 0.88, 0.1, 0.82, 0.24, 0.0], "other_optical_frequencies_cm-1": [48, 112, 121, 200, 293, 306, 618, 3768], "highest_polar_longitudinal_frequency_cm-1": 3768}, "structure": {"cell": {"a": 4.152, "c": 9.944}, "sites": [["Sr", "2b", "1/3", "2/3", 0], ["O", "2a", 0, 0, 0.066], ["H", "2a", 0, 0, 0.1631], ["Cl", "2b", "1/3", "2/3", 0.3124]], "relaxed_in": "r²SCAN", "starting_structure": "a calculated one from the Materials Project"}, "ground_state": {"method": "r²SCAN", "program": "dft", "energy_above_hull_meV_per_atom": 0, "magnetic_order": "none"}, "notes_on_the_results": {"notes": ["Of the 3.67 that the ions add to the mean permittivity, 1.63 comes from the vibration at 129 cm⁻¹ (kinetic energy 74% Cl and 24% Sr), 0.88 from that at 176 cm⁻¹ (63% Cl and 34% Sr) and 0.82 from that at 294 cm⁻¹ (83% O and 14% Sr). The polar vibrations' mean frequency, weighted by what each adds and taken over inverse squares, is 163 cm⁻¹.", "The lowest optical vibration's kinetic energy is 71% Sr, 18% Cl and 11% O, and the highest one's 94% H."], "on_the_method": {"known_error": "In our tests against measurements, in r²SCAN, electronic permittivities of main-group and closed-shell compounds were typically 4% too high (65 crystals), and static ones under 20 were 4% off (85, mostly measured at room temperature), but no tested crystal was molecular or hydrogen-bonded."}}, "run_times": {"this_property": ["r²SCAN DFPT Γ-point phonons, permittivity and Born charges with their ground state (8 atoms, 108 k-points, further k-points of its own for the field's response): 11 s on 16 vCPUs (AMD EPYC)."]}}